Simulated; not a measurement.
{"formula": "Y3Ir2PdSn3", "space_group": "P-62m", "property": "optical response and colour of a metal", "method": {"name": "r²SCAN", "program": "dft", "known_error": "In our tests on 21 metals, its reflectance near 633 nm missed the measured one by 4 percentage points in the median, but by 19 to 28 in copper, TiN and AuAl₂, and in an earlier test by 38 in VN."}, "notes": ["The spectrum is that of independent particles, without local fields or spin–orbit coupling. The free electrons' damping isn't calculated, but taken as 0.1 eV. The transitions between bands are smeared by 0.1 eV, and their lifetimes, which would smooth peaks and dips, are left out.", "A reflectance is a flat surface's at normal incidence, and the colour is that of its mirror reflection in daylight. They and ε are means over polarisations. The film is free-standing and has that mean ε, and the sunlight is AM1.5G. The sphere is far smaller than the wavelength, and a value for a range is a mean over photon energy. The dip is the lowest clear local minimum from 390 to 750 nm, and its place is only rough.", "The lowest plasmon is taken as the first energy at which ε₁ rises through zero with an ε₂ under 2, or under 5 if that zero is sharp. The strongest peak of energy loss can lie far higher. Over 8 eV ε₁ often grazes zero, so the plasmon can be many eV wide, and another zero could have counted. Its energy hasn't been tested against measurement."], "values": {"unscreened_plasma_energy_of_free_electrons_eV": 3.73, "least_unscreened_plasma_energy_over_polarisations_eV": 2.59, "polarisation_of_plasmon_and_onset": "along c", "lowest_plasmon_eV": 14.45, "interband_onset_eV": null, "reflectance_percent": {"450 nm": 42, "550 nm": 47, "633 nm": 49, "650 nm": 50}, "permittivity_at_633_nm": {"ε1": 3.0, "ε2": 17}, "dip_in_reflectance": {"wavelength_nm": 450, "reflectance_percent": 42}, "interband_ε2": {"0.5 eV": 36, "0.75 eV": 21, "1 eV": 17, "1.25 eV": 25, "1.5 eV": 29, "2 eV": 16, "3 eV": 17, "5 eV": 8.9}, "colour_CIELAB": {"L*": 74, "a*": 1, "b*": 3, "C*": 4}, "sunlight_absorbed_by_an_opaque_piece_percent": 47, "daylight_through_a_10_nm_film_percent": 28, "width_of_hyperbolic_range_eV": 0.0, "absorption_of_a_small_sphere_in_water_um2_per_um3": {"400 to 700 nm": 14, "700 to 1350 nm": 4.7}, "mean_interband_ε2_from_800_to_2500_nm": 24}, "structure": {"cell": {"a": 7.567, "c": 3.848}, "sites": [["Y", "3f", 0.4062, 0, 0], ["Ir", "2d", "1/3", "2/3", 0.5], ["Pd", "1a", 0, 0, 0], ["Sn", "3g", 0.733, 0, 0.5]], "relaxed_in": "r²SCAN", "starting_structure": "a calculated one from the Open Quantum Materials Database"}, "ground_state": {"method": "r²SCAN", "program": "dft", "energy_above_hull_meV_per_atom": 21, "magnetic_order": "none"}, "notes_on_the_results": {"notes": ["The free electrons' plasma energy is 3.73 eV (2.6 across c and 5.3 along c). The plasmon is given for light polarised along c, where the crystal conducts best. That polarisation's ε₁ first rises through zero at 2.32 eV, but with an ε₂ of 10 that is too damped to count as a plasmon. The lowest zero that is sharp, or has little loss, is the plasmon at 14.45 eV.", "Up to 8 eV, the mean ε₂ of the transitions between bands has local peaks of 29 at 1.4 eV and 18 at 3.1 eV. For light polarised along c, the ε₂ of the transitions between bands is already over 1 at 0.3 eV, the lowest energy that is looked at, so no onset is given. A clear window, in which it stays under 1 just above the plasmon, is looked for only where the plasmon lies under 5 eV.", "At 633 nm, by axis, ε is 5.9 + 18i across c and −2.8 + 14i along c. Depending on the polarisation, it reflects 48% across c and 53% along c, a contrast of 5 points.", "The absorption of a small sphere of it in water has no strong, clear peak between 0.5 and 5 eV, but rises to 55 μm² per μm³ by 5 eV. The sphere's plasmon needs ε₁ near −3.5 and a small ε₂.", "From 0.79 eV to 2.32 eV, ε₁ is negative for one polarisation and positive for another, and that is the widest of several such stretches. But to count as hyperbolic it has to be larger in size than ε₂ in both, and no such range is 0.05 eV wide. Within that stretch it comes nearest at 0.87 eV, where ε is 11 + 12i across c and −19 + 23i along c."]}, "run_times": {"this_property": ["r²SCAN single point with independent-particle optics (9 atoms, 396 k-points, 150 bands, k·p interpolation between the k-points): 99 s on 4 vCPUs (AMD EPYC)."]}}